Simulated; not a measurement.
{"formula": "Al2O3", "space_group": "R3m", "property": "effective masses", "method": {"name": "r²SCAN without spin–orbit coupling or phonons, as the bare bands' conductivity masses, averaged over each edge's carriers at 300 K", "program": "The DFT code and BoltzTraP2 26.3.1", "known_error": "In our tests against HSE06 with spin–orbit coupling, r²SCAN's mean masses were 8% off for the electrons of 12 semiconductors and 13% off for the holes of nine, which were mostly too light."}, "notes": ["A carrier's mass is the harmonic mean over directions.", "The distance to the next band is the least at one k-point, among the states within 0.1 eV of the edge.", "The remaining notes are on the crystal's structure and ground state.", "The gap in r²SCAN is typically 20 to 30% too narrow, by our tests."], "structure": {"cell": {"a": 3.003, "c": 17.34}, "sites": [["Al", "3a", 0, 0, 0], ["Al", "3a", 0, 0, 0.5003], ["O", "3a", 0, 0, 0.1112], ["O", "3a", 0, 0, 0.6653], ["O", "3a", 0, 0, 0.8869]], "relaxed_in": "r²SCAN", "starting_structure": "a calculated one from the Alexandria database"}, "values": {"electron_mass_mₑ": 0.39, "electron_masses_by_direction_mₑ": {"in the ab plane": 0.37, "along c": 0.44}, "electron_density_of_states_mass_mₑ": 0.39, "effective_density_of_conduction_states_at_300_K_per_cm3": 6e+18, "conduction_bottom_at": "Γ", "distance_to_the_next_conduction_band_eV": 3.41, "hole_mass_mₑ": 0.9, "hole_masses_by_direction_mₑ": {"in the ab plane": 1.7, "along c": 0.46}, "hole_density_of_states_mass_mₑ": 1.1, "effective_density_of_valence_states_at_300_K_per_cm3": 2.8e+19, "valence_top_at": "Γ", "distance_to_the_next_valence_band_eV": 0.91}, "ground_state": {"method": "r²SCAN", "program": "dft", "energy_above_hull_meV_per_atom": 107, "magnetic_order": "none"}, "notes_on_the_results": {"notes": ["The remaining notes are on the crystal's structure and ground state.", "The crystal lies 107 meV per atom above another structure of this formula, a measured one (COD 2300448) in space group R-3c."]}, "run_times": {"this_property": ["r²SCAN single point with band energies, 5 runs (5 atoms, 256 k-points): from 4 s (bands at 85 k-points) to 9 s (bands at 320 k-points) on 4 vCPUs (Intel Xeon), summing to 34 s.", "BoltzTraP2, band interpolation and Boltzmann transport (5 atoms, 2 bands, 296 irreducible k-points): 8 s on 4 vCPUs (AMD EPYC).", "Together these used 2.8 vCPU-minutes."]}}